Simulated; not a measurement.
{"formula": "Ag2GeS3", "space_group": "Cmc2_1", "property": "point defect", "of": {"defect": "V on Ge's site"}, "method": {"name": "DD-RSH-CAM supercell at one k-point, with the atoms held where r²SCAN left them after a search in PBEsol, and corrected for its size", "program": "Our DFT code for the hybrid's energies, with VASP 6.6.1 for the search and the defect's orbitals, our DFT code for the band gap and the permittivities, and pydefect 0.10.1 for the correction", "known_error": "Only four levels of V to Ni in semiconductors were checked, which were 0.5 eV from measured ones on average and up to 1.2. Those checks against measurement, and any on this hybrid's levels in the notes, took its energies from VASP, and weren't repeated with our DFT code's, which are used here."}, "notes": ["Charges from +1 to −1 were calculated, in a supercell of 48 atoms whose images lie 9.5 Å apart. There, at one mean-value k-point, away from Γ, VASP relaxed 13 defect structures with PBEsol, and then, with r²SCAN, the best at each charge that the defect held. A relaxation stops, often at its first step in the second functional, once it is predicted to gain under 4 meV more in the first or 8 meV in the second, and that gain is counted. One that runs out of steps may have up to 50 meV left. The size correction (after Kumagai and Oba) uses a static permittivity of 9.7 to 11.6 by axis.", "Where V has a partly filled d or f shell, its levels are less sure, since its structures and spins are r²SCAN's, and a hybrid too can misplace such a shell.", "Only the nearest neighbours are listed, so longer bonds may be left out.", "The remaining notes are on the crystal's structure and ground state.", "r²SCAN puts Cu's and Ag's filled d levels too high, so such a compound's gap is typically 0.6 to 1.1 eV too narrow, and can close."], "caution": "Some of these results are doubtful; see the notes after them.", "values": {"host_band_gap_eV": 2.06, "stable_charges": [0, -1], "transition_levels": [{"charges": "0/-1", "above_valence_band_eV": 0.76, "below_conduction_band_eV": 1.3}]}, "structure": {"cell": {"a": 11.814, "b": 7.04, "c": 6.451}, "sites": [["Ag", "8b", 0.1549, 0.1475, 0], ["Ge", "4a", 0, 0.3407, 0.4713], ["S", "4a", 0, 0.3592, 0.8348], ["S", "8b", 0.1565, 0.1956, 0.3889]], "relaxed_in": "r²SCAN", "starting_structure": "a calculated one from the Materials Project"}, "ground_state": {"method": "r²SCAN", "program": "our DFT code", "energy_above_hull_meV_per_atom": 5, "magnetic_order": "none"}, "notes_on_the_results": {"notes": ["VASP then ran DD-RSH-CAM on three of the defect's structures and on the perfect cell, with the atoms held. Those are the states that were stable in r²SCAN or might become so, and the hybrid hasn't tested any other charge. The valence-band top is the perfect cell's highest level, moved by r²SCAN's step from its k-point to the true top, and the gap of 2.1 eV is DD-RSH-CAM's by our DFT code. DD-RSH-CAM's share of exact exchange falls from 100% at short range to 14% at long range, which is the inverse of the crystal's electronic permittivity, and is half way between at 0.4 Å. Our DFT code then ran each of VASP's DD-RSH-CAM supercells again, with its own PAW files, starting from VASP's spins, and sought no other spin. The hybrid's energies and forces, the potentials for its size corrections and the perfect cell's levels are all our DFT code's. VASP's runs give only the shapes and heights of the defect's orbitals, which decide whether a state counts, and the atoms' shares of the spin.", "As the Fermi level rises through the gap, the defect's charge goes from 0 to −1. (0/−1) lies 0.76 eV above the valence-band top and 1.30 eV below the conduction-band bottom. No positive state was found to be stable in the gap (though the crossing (+1/0) lies only 0.31 eV inside the valence band).", "Counting from the valence-band top, the study from r²SCAN's energies, in HSE06's gap of 1.6 eV, has (+1/0) at 0.50 eV; (0/−1) at 1.37 eV. That puts (+1/0) 1.14 eV and (0/−1) 0.27 eV below HSE06's conduction-band bottom.", "At a charge of 0, with one unpaired electron and 80% of the atoms' spin on one V, it has 4 S at 2.17 to 2.33 Å, where Ge had 4 S at 2.18 to 2.35 Å. At a charge of −1, with two unpaired electrons and 93% of the atoms' spin on one V, it has 4 S at 2.25 to 2.37 Å, where Ge had 4 S at 2.18 to 2.35 Å.", "At a charge of +1, DD-RSH-CAM leaves a force of 0.9 eV/Å, net of any in the perfect cell, on an atom of a localised state that misses being stable by 0.31 eV, so that state might gain up to some tenths of an eV by relaxing.", "The remaining notes are on the crystal's structure and ground state.", "The crystal lies 5 meV per atom above another structure of this formula, one from our own calculations in space group Cc."]}, "run_times": {"this_property": ["Our DFT code, r²SCAN DFPT permittivity and Born charges with their ground state (12 atoms, 96 k-points, further k-points of its own for the field's response): 66 s on 16 vCPUs (AMD EPYC).", "Our DFT code, RPA@r²SCAN dielectric matrix at one q-point with its ground state (12 atoms, 4 k-points, 1,119 empty bands, 150 eV screening cutoff): 29 s on 16 vCPUs (AMD EPYC).", "Our DFT code, DD-RSH-CAM single point (12 atoms, 64 k-points): 1.8 min on 16 vCPUs (AMD EPYC).", "Our DFT code, DD-RSH-CAM's screened stand-in single point with band energies (12 atoms, 64 k-points, bands at 1 k-point): 98 s on 16 vCPUs (AMD EPYC).", "Our DFT code, r²SCAN single point (12 atoms, 36 k-points): 9 s on 4 vCPUs (AMD EPYC).", "Our DFT code, HSE06 single point with band energies (12 atoms, 64 k-points, bands at 1 k-point): 72 s on 16 vCPUs (AMD EPYC).", "Our DFT code, r²SCAN single point with band energies (12 atoms, 105 k-points, bands at 4 k-points): 18 s on 4 vCPUs (AMD EPYC).", "Our DFT code, r²SCAN DFPT Γ-point phonons, permittivity and Born charges with their ground state (12 atoms, 96 k-points, further k-points of its own for the field's response): 1.7 min on 16 vCPUs (AMD EPYC).", "pydefect, finite-size charge corrections, 16 runs: 2 to 3 s each on 4 vCPUs, summing to 36 s.", "Our DFT code, DD-RSH-CAM single point of a supercell, 4 runs (48 atoms, 1 k-point): from 3.6 min to 10 min (spin-polarised) on 4 vCPUs (Intel Xeon), summing to 28 min.", "Its runs, timed or not, include those on the perfect crystal, and the semilocal search for the defect's structures."]}}